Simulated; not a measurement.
{"formula": "PuPtGeH", "space_group": "P-6m2", "property": "relaxed structure and formation energy", "method": {"name": "r²SCAN", "program": "dft", "known_error": "On compounds of Pa to Cm in our tests, with or without rVV10, it missed over 50 measured formation enthalpies by 0.07 to 0.08 eV per atom and 147 volumes by 2.2% on average."}, "notes": ["A learned potential took the relaxation's first steps, and DFT finished it. No distortion of lower symmetry was looked for, except any that an order of spins or orbitals brings, so the crystal may be unstable against one.", "The values with spin–orbit coupling rest on a further run, with no atom moved and the spins started along c. All the others leave it out. With Pa to Cm we haven't tested the coupling's effect on the formation energy against measurement, and it can differ much between functionals and between programs.", "The hull is built from a list of measured and predicted phases of these elements, in the same method. Most of those were relaxed by a learned potential and then loosely by DFT, which in a few left the potential's cell as it was.", "In our tests the cohesive energies of 22 transition metals missed by 0.4 eV per atom on average, and a compound carries its elements' errors in proportion.", "In our tests the cohesive energies of Th to Cm missed by up to 1 eV per atom.", "The density takes Pu's mass number as 244.", "The states at the Fermi level are averaged over about 0.1 eV.", "The formation energy leaves out zero-point energy, which matters with so much hydrogen.", "Our list of phases has no other structure of this formula, so none was compared.", "A partly filled 5f shell has several states in r²SCAN, and a calculation can end in one that is up to 0.1 eV per atom above the lowest, with another gap and another ranking of the magnetic orders. In our tests, r²SCAN's volumes for metals with moments on plutonium ran from 6% too small to 10% too large.", "The moments on plutonium are the spins alone, without the orbital moment, which opposes the spin and is usually as large or larger. The real moments on plutonium, and their order, may be quite different, and in many such metals they vanish. With five 5f electrons plutonium's real moment is about 1 μB at most, and with six it is zero, so a larger spin here doesn't mean a larger real moment.", "Plutonium has no stable isotope, so this crystal is radioactive.", "DFT can miss strong correlation in the 5f bands of plutonium, so the real states at the Fermi level may be quite different.", "r²SCAN can give a metal moments that are too large, or that the real one lacks, and can choose the wrong order."], "values": {"formation_energy_eV_per_atom": -0.77, "energy_above_hull_meV_per_atom": 37, "cohesive_energy_eV_per_atom": 4.55, "band_gap_eV": 0.0, "states_at_fermi_level_per_eV_per_atom": 0.74, "unenhanced_sommerfeld_coefficient_mJ_per_K2_per_mol_of_atoms": 1.74, "density_g_per_cm3": 13.33, "volume_Å3_per_atom": 15.97, "magnetic_order": "antiferromagnetic", "kind_of_order_is_decided_in_this_method": true, "net_moment_μB_per_formula_unit": 0.0, "formation_energy_with_spin_orbit_eV_per_atom": -0.759, "band_gap_with_spin_orbit_eV": 0.0, "states_at_fermi_level_with_spin_orbit_per_eV_per_atom": 0.76, "dimensions_of_bonding": 3, "is_polar": false, "nearest_neighbours_Å": {"Pt–H": 1.88, "Pt–Ge": 2.56, "Pu–H": 2.56}, "neighbours": {"Pu": "3 H at 2.56 Å, 6 Pt at 3.17 Å and 6 Ge at 3.17 Å", "Pt": "2 H at 1.88 Å (180° apart), 3 Ge at 2.56 Å and 6 Pu at 3.17 Å", "Ge": "3 Pt at 2.56 Å and 6 Pu at 3.17 Å", "H": "2 Pt at 1.88 Å (180° apart) and 3 Pu at 2.56 Å [HPt₂Pu₃ trigonal bipyramid]"}, "shortest_distances_of_other_pairs_Å": {"Pu–Pu": 3.76, "Pt–Pt": 3.76, "Ge–Ge": 3.76}, "lowest_mixture_of_other_formulas": [{"formula": "PuPt2Ge2", "space_group": "P2_1/c", "share_of_atoms": 0.417, "formation_energy_eV_per_atom": -0.856, "structure_is_by_analogy": true}, {"formula": "PuH3", "space_group": "P6_3/mmc", "share_of_atoms": 0.333, "formation_energy_eV_per_atom": -0.592, "structure_is_from": "the Materials Project"}, {"formula": "PuPtGe", "space_group": "Pmmn", "share_of_atoms": 0.25, "formation_energy_eV_per_atom": -1.012, "structure_is_by_analogy": true}], "energy_above_that_mixture_meV_per_atom": 37}, "structure": {"cell": {"a": 4.431, "c": 3.758}, "sites": [["Pu", "1a", 0, 0, 0], ["Pt", "1d", "1/3", "2/3", 0.5], ["Ge", "1f", "2/3", "1/3", 0.5], ["H", "1c", "1/3", "2/3", 0]], "relaxed_in": "r²SCAN", "before_relaxation": {"source": "a calculated one from the Alexandria database", "space_group": "P-6m2", "cell": {"a": 4.433, "c": 3.761}, "sites": [["Pu", "1a", 0, 0, 0], ["Pt", "1d", "1/3", "2/3", 0.5], ["Ge", "1f", "2/3", "1/3", 0.5], ["H", "1c", "1/3", "2/3", 0]]}}, "notes_on_the_results": {"notes": ["Through its 3 H, Pu shares corners with 6 Pu (Pu–H–Pu 120°). That count leaves out Pt and Ge.", "The formation energy is relative to distorted δ-Pu (not its usual form, antiferromagnetic in r²SCAN, unlike the real metal), fcc Pt, diamond Ge and H₂ molecules.", "In its magnetic order, a distortion shifts atoms by up to 0.03 Å, which is averaged out in the structure that is given. Before that averaging, Pu has 3 H (2 at 2.54 and 1 at 2.59 Å)."]}, "run_times": {"relaxation_and_ground_state": ["The learned potential PET-OMat, first guess at the structure, which DFT may not use (4 atoms): 7 s on 4 vCPUs (Intel Xeon).", "r²SCAN single point, 8 runs (spin-polarised): from 19 s (4 atoms, 162 k-points) to 4.1 min (8 atoms, 500 k-points, light settings) on 4 vCPUs (Intel Xeon), summing to 11 min.", "r²SCAN single point, 5 runs (spin-polarised): from 45 s (8 atoms, 700 k-points) to 23 min (16 atoms, 1,536 k-points) on 16 vCPUs, summing to 36 min.", "r²SCAN relaxation (4 atoms, 810 k-points, spin-polarised, 6 steps): 2.6 min on 4 vCPUs (Intel Xeon).", "r²SCAN relaxation, 7 runs (spin-polarised): from 29 s (8 atoms, 280 k-points, 6 steps) to 7.4 min (16 atoms, 180 k-points, 7 steps) on 16 vCPUs, summing to 20 min.", "r²SCAN single point with band energies (8 atoms, 700 k-points, bands at 296 k-points, spin-polarised): 3.2 min on 16 vCPUs (Intel Xeon).", "r²SCAN single point with density of states (8 atoms, 160 k-points, 1,280-point k-mesh for the density of states, spin-polarised): 1.8 min on 16 vCPUs (Intel Xeon).", "r²SCAN+SOC single point with density of states (8 atoms, 160 k-points, 1,280-point k-mesh for the density of states): 2.8 min on 16 vCPUs (Intel Xeon).", "Together these used 18 vCPU-hours."]}}